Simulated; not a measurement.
{"series": "β-hydride elimination, as the reaction changes (crystal: Si; face: (001)-2×1; cover of the other sites: H; site: the two atoms of one dimer; other atom's group: H)", "what_changes": "the reaction", "about": "These values are gathered from the members' own records, and the series may have further members that aren't given here. A pair of members is compared in the methods that have both. The methods disagree on it if two put it in opposite orders, each by more than any stated margin, and it's otherwise too close to tell if one is within that margin. Signs are counted likewise. A percentage is null where the mean size is within the margin. Agreement between methods doesn't show that they're right.", "quantities": [{"quantity": "the barrier from the lowest earlier minimum on the surface to the saddle, in eV", "methods_and_checks": [{"for": ["AsHC(CH₃)₃* → AsH₂* + CH₂C(CH₃)₂(g), at the two atoms of one dimer (Si–AsHC(CH₃)₃ and Si–H)", "C₂H₅* → H* + C₂H₄(g), at the two atoms of one dimer (Si–C₂H₅ and Si–H)", "PHC(CH₃)₃* → PH₂* + CH₂C(CH₃)₂(g), at the two atoms of one dimer (Si–PHC(CH₃)₃ and Si–H)"], "about": "Plane-wave PAW DFT on slabs in the DFT code, with no zero-point terms. A learned potential proposed the structures, r²SCAN+rVV10 converged them, and any other method is a single point on those. Too few measurements were found to check this sort of step. Against 2 barriers to ethylene's leaving from ethyl groups on Si(001), with and without Ge, with zero-point terms added and the lowest of our mechanisms for each, r²SCAN+rVV10 was off by 0.06 eV on average (3% of their mean size), and too high in 1. On the same structures the error was 0.17 eV (9%) in HSE06-D3(BJ), 0.16 eV (8%) in rev-vdW-DF2, 0.59 eV (31%) in RPBE. Both references rest on desorption peaks with an assumed prefactor, and are uncertain by about 15%. RPBE has no dispersion term, so can put a state that dispersion binds, as it does a large adsorbed molecule, far too high. The methods' agreement is therefore also counted without it. A value “on a cluster” is a hybrid's on the slab, corrected to the named method on a cluster that is cut from it, and so isn't independent of that hybrid's."}, {"for": ["C(CH₃)₃* → H* + CH₂C(CH₃)₂(g), at the two atoms of one dimer (Si–C(CH₃)₃ and Si–H)"], "about": "Plane-wave PAW DFT on slabs in the DFT code, with no zero-point terms. A learned potential proposed the structures, r²SCAN+rVV10 converged them, and any other method is a single point on those. Too few measurements were found to check this sort of step. Against 2 barriers to ethylene's leaving from ethyl groups on Si(001), with and without Ge, with zero-point terms added and the lowest of our mechanisms for each, r²SCAN+rVV10 was off by 0.06 eV on average (3% of their mean size), and too high in 1. On the same structures the error was 0.17 eV (9%) in HSE06-D3(BJ), 0.16 eV (8%) in rev-vdW-DF2, 0.59 eV (31%) in RPBE. Both references rest on desorption peaks with an assumed prefactor, and are uncertain by about 15%. RPBE has no dispersion term, so can put a state that dispersion binds, as it does a large adsorbed molecule, far too high. The methods' agreement is therefore also counted without it."}], "members": [{"member": "AsHC(CH₃)₃* → AsH₂* + CH₂C(CH₃)₂(g), at the two atoms of one dimer (Si–AsHC(CH₃)₃ and Si–H)", "note": "Its own record lists a doubt. Its saddle is very loose, or another motion's. The program warned of one of its states in rev-vdW-DF2 and RPBE.", "r²SCAN+rVV10": 2.15, "HSE06-D3(BJ)": 2.26, "rev-vdW-DF2": 2.22, "RPBE": 1.68}, {"member": "C(CH₃)₃* → H* + CH₂C(CH₃)₂(g), at the two atoms of one dimer (Si–C(CH₃)₃ and Si–H)", "note": "No path was found."}, {"member": "C₂H₅* → H* + C₂H₄(g), at the two atoms of one dimer (Si–C₂H₅ and Si–H)", "r²SCAN+rVV10": 3.53, "CCSD(T) on a cluster": 3.83, "HSE06-D3(BJ)": 3.64, "rev-vdW-DF2": 3.33, "RPBE": 3.36, "ωB97M-V": 3.78}, {"member": "PHC(CH₃)₃* → PH₂* + CH₂C(CH₃)₂(g), at the two atoms of one dimer (Si–PHC(CH₃)₃ and Si–H)", "note": "Its own record lists a doubt.", "r²SCAN+rVV10": 2.45, "HSE06-D3(BJ)": 2.68, "rev-vdW-DF2": 2.3, "RPBE": 1.85, "ωB97M-V": 3.07}], "agreement": {"margin": 0.03, "all methods but RPBE and CCSD(T) on a cluster": {"on_each_member's_sign": {"agree": 3, "disagree": 0}, "on_each_pair's_order": {"agree": 3, "disagree": 0}}, "all methods": {"on_each_member's_sign": {"agree": 3, "disagree": 0}, "on_each_pair's_order": {"agree": 3, "disagree": 0}}, "HSE06-D3(BJ) against r²SCAN+rVV10": {"on_each_member's_sign": {"agree": 3, "disagree": 0}, "on_each_pair's_order": {"agree": 3, "disagree": 0}, "mean_difference": 0.15, "mean_absolute_difference_as_percent_of_the_mean_size": 5.5, "mean_absolute_difference_in_changes_between_members_as_percent_of_their_mean_size": 8.7}, "rev-vdW-DF2 against r²SCAN+rVV10": {"on_each_member's_sign": {"agree": 3, "disagree": 0}, "on_each_pair's_order": {"agree": 3, "disagree": 0}, "mean_difference": -0.0933, "mean_absolute_difference_as_percent_of_the_mean_size": 5.2, "mean_absolute_difference_in_changes_between_members_as_percent_of_their_mean_size": 19.6}, "ωB97M-V against r²SCAN+rVV10": {"on_each_member's_sign": {"agree": 2, "disagree": 0}, "on_each_pair's_order": {"agree": 1, "disagree": 0}, "mean_difference": 0.435, "mean_absolute_difference_as_percent_of_the_mean_size": 14.5, "mean_absolute_difference_in_changes_between_members_as_percent_of_their_mean_size": 34.3}, "RPBE against r²SCAN+rVV10": {"on_each_member's_sign": {"agree": 3, "disagree": 0}, "on_each_pair's_order": {"agree": 3, "disagree": 0}, "mean_difference": -0.413, "mean_absolute_difference_as_percent_of_the_mean_size": 15.3, "mean_absolute_difference_in_changes_between_members_as_percent_of_their_mean_size": 31.2}}}, {"quantity": "the largest rise on the whole way from the reactants to the products, any desorption included, in eV", "methods_and_checks": [{"for": ["AsHC(CH₃)₃* → AsH₂* + CH₂C(CH₃)₂(g), at the two atoms of one dimer (Si–AsHC(CH₃)₃ and Si–H)", "C₂H₅* → H* + C₂H₄(g), at the two atoms of one dimer (Si–C₂H₅ and Si–H)", "PHC(CH₃)₃* → PH₂* + CH₂C(CH₃)₂(g), at the two atoms of one dimer (Si–PHC(CH₃)₃ and Si–H)"], "about": "Plane-wave PAW DFT on slabs in the DFT code, with no zero-point terms. A learned potential proposed the structures, r²SCAN+rVV10 converged them, and any other method is a single point on those. Too few measurements were found to check this sort of step. Against 2 barriers to ethylene's leaving from ethyl groups on Si(001), with and without Ge, with zero-point terms added and the lowest of our mechanisms for each, r²SCAN+rVV10 was off by 0.06 eV on average (3% of their mean size), and too high in 1. On the same structures the error was 0.17 eV (9%) in HSE06-D3(BJ), 0.16 eV (8%) in rev-vdW-DF2, 0.59 eV (31%) in RPBE. Both references rest on desorption peaks with an assumed prefactor, and are uncertain by about 15%. RPBE has no dispersion term, so can put a state that dispersion binds, as it does a large adsorbed molecule, far too high. The methods' agreement is therefore also counted without it. A value “on a cluster” is a hybrid's on the slab, corrected to the named method on a cluster that is cut from it, and so isn't independent of that hybrid's."}, {"for": ["C(CH₃)₃* → H* + CH₂C(CH₃)₂(g), at the two atoms of one dimer (Si–C(CH₃)₃ and Si–H)"], "about": "Plane-wave PAW DFT on slabs in the DFT code, with no zero-point terms. A learned potential proposed the structures, r²SCAN+rVV10 converged them, and any other method is a single point on those. Too few measurements were found to check this sort of step. Against 2 barriers to ethylene's leaving from ethyl groups on Si(001), with and without Ge, with zero-point terms added and the lowest of our mechanisms for each, r²SCAN+rVV10 was off by 0.06 eV on average (3% of their mean size), and too high in 1. On the same structures the error was 0.17 eV (9%) in HSE06-D3(BJ), 0.16 eV (8%) in rev-vdW-DF2, 0.59 eV (31%) in RPBE. Both references rest on desorption peaks with an assumed prefactor, and are uncertain by about 15%. RPBE has no dispersion term, so can put a state that dispersion binds, as it does a large adsorbed molecule, far too high. The methods' agreement is therefore also counted without it."}], "members": [{"member": "AsHC(CH₃)₃* → AsH₂* + CH₂C(CH₃)₂(g), at the two atoms of one dimer (Si–AsHC(CH₃)₃ and Si–H)", "note": "Its own record lists a doubt. Its saddle is very loose, or another motion's. The program warned of one of its states in rev-vdW-DF2 and RPBE.", "r²SCAN+rVV10": 2.15, "HSE06-D3(BJ)": 2.26, "rev-vdW-DF2": 2.22, "RPBE": 1.68}, {"member": "C(CH₃)₃* → H* + CH₂C(CH₃)₂(g), at the two atoms of one dimer (Si–C(CH₃)₃ and Si–H)", "note": "No path was found."}, {"member": "C₂H₅* → H* + C₂H₄(g), at the two atoms of one dimer (Si–C₂H₅ and Si–H)", "r²SCAN+rVV10": 3.53, "CCSD(T) on a cluster": 3.83, "HSE06-D3(BJ)": 3.64, "rev-vdW-DF2": 3.33, "RPBE": 3.36, "ωB97M-V": 3.78}, {"member": "PHC(CH₃)₃* → PH₂* + CH₂C(CH₃)₂(g), at the two atoms of one dimer (Si–PHC(CH₃)₃ and Si–H)", "note": "Its own record lists a doubt.", "r²SCAN+rVV10": 2.45, "HSE06-D3(BJ)": 2.68, "rev-vdW-DF2": 2.3, "RPBE": 1.85, "ωB97M-V": 3.07}], "agreement": {"margin": 0.03, "all methods but RPBE and CCSD(T) on a cluster": {"on_each_member's_sign": {"agree": 3, "disagree": 0}, "on_each_pair's_order": {"agree": 3, "disagree": 0}}, "all methods": {"on_each_member's_sign": {"agree": 3, "disagree": 0}, "on_each_pair's_order": {"agree": 3, "disagree": 0}}, "HSE06-D3(BJ) against r²SCAN+rVV10": {"on_each_member's_sign": {"agree": 3, "disagree": 0}, "on_each_pair's_order": {"agree": 3, "disagree": 0}, "mean_difference": 0.15, "mean_absolute_difference_as_percent_of_the_mean_size": 5.5, "mean_absolute_difference_in_changes_between_members_as_percent_of_their_mean_size": 8.7}, "rev-vdW-DF2 against r²SCAN+rVV10": {"on_each_member's_sign": {"agree": 3, "disagree": 0}, "on_each_pair's_order": {"agree": 3, "disagree": 0}, "mean_difference": -0.0933, "mean_absolute_difference_as_percent_of_the_mean_size": 5.2, "mean_absolute_difference_in_changes_between_members_as_percent_of_their_mean_size": 19.6}, "ωB97M-V against r²SCAN+rVV10": {"on_each_member's_sign": {"agree": 2, "disagree": 0}, "on_each_pair's_order": {"agree": 1, "disagree": 0}, "mean_difference": 0.435, "mean_absolute_difference_as_percent_of_the_mean_size": 14.5, "mean_absolute_difference_in_changes_between_members_as_percent_of_their_mean_size": 34.3}, "RPBE against r²SCAN+rVV10": {"on_each_member's_sign": {"agree": 3, "disagree": 0}, "on_each_pair's_order": {"agree": 3, "disagree": 0}, "mean_difference": -0.413, "mean_absolute_difference_as_percent_of_the_mean_size": 15.3, "mean_absolute_difference_in_changes_between_members_as_percent_of_their_mean_size": 31.2}}}, {"quantity": "the reaction energy, in eV", "methods_and_checks": [{"for": ["AsHC(CH₃)₃* → AsH₂* + CH₂C(CH₃)₂(g), at the two atoms of one dimer (Si–AsHC(CH₃)₃ and Si–H)", "C₂H₅* → H* + C₂H₄(g), at the two atoms of one dimer (Si–C₂H₅ and Si–H)", "PHC(CH₃)₃* → PH₂* + CH₂C(CH₃)₂(g), at the two atoms of one dimer (Si–PHC(CH₃)₃ and Si–H)"], "about": "Plane-wave PAW DFT on slabs in the DFT code, with no zero-point terms. A learned potential proposed the structures, r²SCAN+rVV10 converged them, and any other method is a single point on those. Too few measurements were found to check this sort of step. Against 2 barriers to ethylene's leaving from ethyl groups on Si(001), with and without Ge, with zero-point terms added and the lowest of our mechanisms for each, r²SCAN+rVV10 was off by 0.06 eV on average (3% of their mean size), and too high in 1. On the same structures the error was 0.17 eV (9%) in HSE06-D3(BJ), 0.16 eV (8%) in rev-vdW-DF2, 0.59 eV (31%) in RPBE. Both references rest on desorption peaks with an assumed prefactor, and are uncertain by about 15%. RPBE has no dispersion term, so can put a state that dispersion binds, as it does a large adsorbed molecule, far too high. The methods' agreement is therefore also counted without it. A value “on a cluster” is a hybrid's on the slab, corrected to the named method on a cluster that is cut from it, and so isn't independent of that hybrid's."}, {"for": ["C(CH₃)₃* → H* + CH₂C(CH₃)₂(g), at the two atoms of one dimer (Si–C(CH₃)₃ and Si–H)"], "about": "Plane-wave PAW DFT on slabs in the DFT code, with no zero-point terms. A learned potential proposed the structures, r²SCAN+rVV10 converged them, and any other method is a single point on those. Too few measurements were found to check this sort of step. Against 2 barriers to ethylene's leaving from ethyl groups on Si(001), with and without Ge, with zero-point terms added and the lowest of our mechanisms for each, r²SCAN+rVV10 was off by 0.06 eV on average (3% of their mean size), and too high in 1. On the same structures the error was 0.17 eV (9%) in HSE06-D3(BJ), 0.16 eV (8%) in rev-vdW-DF2, 0.59 eV (31%) in RPBE. Both references rest on desorption peaks with an assumed prefactor, and are uncertain by about 15%. RPBE has no dispersion term, so can put a state that dispersion binds, as it does a large adsorbed molecule, far too high. The methods' agreement is therefore also counted without it."}], "members": [{"member": "AsHC(CH₃)₃* → AsH₂* + CH₂C(CH₃)₂(g), at the two atoms of one dimer (Si–AsHC(CH₃)₃ and Si–H)", "note": "Its own record lists a doubt.", "r²SCAN+rVV10": 1.14, "CCSD(T) on a cluster": 1.14, "HSE06-D3(BJ)": 1.21, "rev-vdW-DF2": 1.05, "RPBE": 0.2, "ωB97M-V on a cluster": 1.13}, {"member": "C(CH₃)₃* → H* + CH₂C(CH₃)₂(g), at the two atoms of one dimer (Si–C(CH₃)₃ and Si–H)", "r²SCAN+rVV10": 1.35, "HSE06-D3(BJ)": 1.49, "rev-vdW-DF2": 1.26, "RPBE": 0.36, "ωB97M-V": 1.44}, {"member": "C₂H₅* → H* + C₂H₄(g), at the two atoms of one dimer (Si–C₂H₅ and Si–H)", "r²SCAN+rVV10": 1.66, "CCSD(T) on a cluster": 1.58, "HSE06-D3(BJ)": 1.77, "rev-vdW-DF2": 1.53, "RPBE": 1.03, "ωB97M-V": 1.64}, {"member": "PHC(CH₃)₃* → PH₂* + CH₂C(CH₃)₂(g), at the two atoms of one dimer (Si–PHC(CH₃)₃ and Si–H)", "note": "Its own record lists a doubt.", "r²SCAN+rVV10": 1.18, "CCSD(T) on a cluster": 1.22, "HSE06-D3(BJ)": 1.26, "rev-vdW-DF2": 1.09, "RPBE": 0.21, "ωB97M-V": 1.22}], "agreement": {"margin": 0.03, "all methods but CCSD(T) on a cluster and RPBE and ωB97M-V on a cluster": {"on_each_member's_sign": {"agree": 4, "disagree": 0}, "on_each_pair's_order": {"agree": 6, "disagree": 0}}, "all methods": {"on_each_member's_sign": {"agree": 4, "disagree": 0}, "on_each_pair's_order": {"agree": 5, "disagree": 0, "too_close_to_tell": 1}}, "HSE06-D3(BJ) against r²SCAN+rVV10": {"on_each_member's_sign": {"agree": 4, "disagree": 0}, "on_each_pair's_order": {"agree": 6, "disagree": 0}, "mean_difference": 0.1, "mean_absolute_difference_as_percent_of_the_mean_size": 7.5, "mean_absolute_difference_in_changes_between_members_as_percent_of_their_mean_size": 13.9}, "rev-vdW-DF2 against r²SCAN+rVV10": {"on_each_member's_sign": {"agree": 4, "disagree": 0}, "on_each_pair's_order": {"agree": 6, "disagree": 0}, "mean_difference": -0.1, "mean_absolute_difference_as_percent_of_the_mean_size": 7.5, "mean_absolute_difference_in_changes_between_members_as_percent_of_their_mean_size": 6.9}, "ωB97M-V against r²SCAN+rVV10": {"on_each_member's_sign": {"agree": 3, "disagree": 0}, "on_each_pair's_order": {"agree": 3, "disagree": 0}, "mean_difference": 0.0367, "mean_absolute_difference_as_percent_of_the_mean_size": 3.6, "mean_absolute_difference_in_changes_between_members_as_percent_of_their_mean_size": 22.9}, "RPBE against r²SCAN+rVV10": {"on_each_member's_sign": {"agree": 4, "disagree": 0}, "on_each_pair's_order": {"agree": 5, "disagree": 0, "too_close_to_tell": 1}, "mean_difference": -0.882, "mean_absolute_difference_as_percent_of_the_mean_size": 66.2, "mean_absolute_difference_in_changes_between_members_as_percent_of_their_mean_size": 64.2}, "CCSD(T) on a cluster against r²SCAN+rVV10": {"on_each_member's_sign": {"agree": 3, "disagree": 0}, "on_each_pair's_order": {"agree": 3, "disagree": 0}, "mean_difference": -0.0133, "mean_absolute_difference_as_percent_of_the_mean_size": 3.0, "mean_absolute_difference_in_changes_between_members_as_percent_of_their_mean_size": 23.1}}}]}